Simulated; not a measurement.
{"formula": "FeWO4", "space_group": "P2/c", "property": "the band gap in LAK, TASK, mTASK or HLE17, semilocal stand-ins for a hybrid", "method": {"name": "a meta-GGA made for gaps, starting from the crystal as relaxed in r²SCAN+U (U = 2.5 eV on Fe and 3 eV on W)", "program": "VASP 6.6.1", "settings": {"functional": "HLE17"}, "run_in": "HLE17", "in_general": "Each meta-GGA is self-consistent on the ground state's structure and magnetic order, without spin–orbit coupling. Against measured gaps, our mean signed errors for s–p semiconductors and for insulators over 4.5 eV were: TASK +0.1 and −0.5 eV, mTASK +0.4 and +0.5, LAK −0.2 and −2.4, HLE17 −0.3 and −1.7, and r²SCAN −0.6 and −2.5. All were low for oxides with empty d shells, and TASK averaged −0.7 in oxides and fluorides. VASP gives the levels, and our own scripts find the band edges. Any check in GPAW calls Libxc through a wrapper of our own for LAK and HLE17, and makes some of its PAW files afresh.", "caveats": ["HLE17's authors scaled its exchange and correlation empirically, partly to match semiconductors' measured band gaps, and this crystal may have been among those used."]}, "values": {"band_gap_in_HLE17_in_eV": 0.82, "excess_of_the_least_direct_gap_over_the_band_gap_in_HLE17_in_eV": 0.03}, "structure": {"cell": {"a": 4.763, "b": 5.686, "c": 4.995, "beta": 90.16}, "sites": [["Fe", "2e", 0, 0.1719, 0.25], ["W", "2f", 0.5, 0.68, 0.25], ["O", "4g", 0.2456, 0.1247, 0.6069], ["O", "4g", 0.2888, 0.3911, 0.0652]], "relaxed_in": "r²SCAN+U (U = 2.5 eV on Fe and 3 eV on W)", "starting_structure": "a measured one from the Crystallography Open Database"}, "notes_on_the_results": {"notes": ["Band gap in HLE17, by VASP, on the structure and in the magnetic order that r²SCAN+U gave: 0.82 eV, indirect. The least direct gap is 0.85 eV. That is in the zone of the magnetic cell, which is twice as large as the crystal's primitive cell and folds its bands. It has no U, but was started by a run in r²SCAN with one, in the ground state's filling of the d orbitals, and kept that filling.", "Band gap in r²SCAN+U itself, by our DFT code in the ground state: 1.82 eV, indirect.", "Moments within atomic spheres in HLE17: Fe 3.48 μB (r²SCAN+U has 3.45)."]}, "run_times": {"this_calculation": ["VASP, HLE17 ground state and band-edge search, including its r²SCAN+U start (24 atoms, 36 k-points, spin-polarised): 2.0 h on 16 vCPUs (AMD EPYC)."]}}